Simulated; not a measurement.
{"formula": "Mg2Pd2Pt4B", "space_group": "I4/mmm", "property": "relaxed structure and formation energy", "method": {"name": "r²SCAN", "program": "our DFT code", "known_error": "On alloys and other crystals with few anions or none in our tests, it missed measured formation enthalpies by 0.05 eV per atom and volumes by 1.5% on average. Its competing phases and elements may have used any of our builds. Put on one zero, their energies agreed within 0.13 meV per atom in nine of ten, but about one magnetic run in fifty ended in another state."}, "notes": ["A learned potential took the relaxation's first steps, and DFT finished it. No distortion of lower symmetry was looked for, except any that an order of spins or orbitals brings, so the crystal may be unstable against one.", "The values with spin–orbit coupling rest on a further run, with no atom moved. All the others leave it out. In our tests on six compounds, our DFT code and VASP differed by 0.01 eV per atom on average in the coupling's effect on the formation energy.", "The hull is built from a list of measured and predicted phases of these elements, in the same method. Most of those were relaxed by a learned potential and then loosely by DFT, which in a few left the potential's cell as it was.", "In our tests the cohesive energies of 22 transition metals missed by 0.4 eV per atom on average, and a compound carries its elements' errors in proportion.", "The states at the Fermi level are averaged over about 0.1 eV.", "Our list of phases has no other structure of this formula, so none was compared."], "values": {"formation_energy_eV_per_atom": -0.69, "energy_above_hull_meV_per_atom": 0, "cohesive_energy_eV_per_atom": 5.19, "band_gap_eV": 0.0, "states_at_fermi_level_per_eV_per_atom": 0.38, "unenhanced_sommerfeld_coefficient_mJ_per_K2_per_mol_of_atoms": 0.9, "density_g_per_cm3": 13.29, "volume_Å3_per_atom": 14.61, "magnetic_order": "none", "formation_energy_with_spin_orbit_eV_per_atom": -0.665, "band_gap_with_spin_orbit_eV": 0.0, "states_at_fermi_level_with_spin_orbit_per_eV_per_atom": 0.38, "dimensions_of_bonding": 3, "is_polar": false, "nearest_neighbours_Å": {"Pt–B": 2.07, "Pd–B": 2.1, "Mg–Pd": 2.83}, "neighbours": {"Mg": "4 Pd at 2.83 Å and 8 Pt at 2.87 Å [cuboctahedron]", "Pd": "1 B at 2.10 Å, 8 Pt (4 at 2.79 and 4 at 2.95 Å) and 4 Mg at 2.83 Å", "Pt": "1 B at 2.07 Å, 4 Pt (2 at 2.74 and 2 at 2.92 Å), 4 Pd (2 at 2.79 and 2 at 2.95 Å) and 4 Mg at 2.87 Å", "B": "4 Pt at 2.07 Å and 2 Pd at 2.10 Å [BPt₄Pd₂ octahedron]"}, "lowest_mixture_of_other_formulas": [{"formula": "Mg2Pt6B", "space_group": "Fm-3m", "share_of_atoms": 0.5, "formation_energy_eV_per_atom": -0.702, "structure_is_from": "Alexandria"}, {"formula": "Mg2Pd4Pt2B", "space_group": "I4/mmm", "share_of_atoms": 0.5, "formation_energy_eV_per_atom": -0.651, "structure_is_from": "Alexandria"}], "energy_above_that_mixture_meV_per_atom": -14}, "structure": {"cell": {"a": 5.659, "c": 8.211}, "sites": [["Mg", "4d", 0, 0.5, 0.25], ["Pd", "4e", 0, 0, 0.2559], ["Pt", "8h", 0.2581, 0.2581, 0], ["B", "2a", 0, 0, 0]], "relaxed_in": "r²SCAN", "before_relaxation": {"source": "a calculated one from the Alexandria database", "space_group": "I4/mmm", "cell": {"a": 5.718, "c": 8.262}, "sites": [["Mg", "4d", 0, 0.5, 0.25], ["Pd", "4e", 0, 0, 0.2564], ["Pt", "8h", 0.2577, 0.2577, 0], ["B", "2a", 0, 0, 0]]}}, "notes_on_the_results": {"notes": ["The formation energy is relative to hcp Mg, fcc Pd (ferromagnetic in r²SCAN, unlike the real metal; the moments lower that metal by about 10 meV per Pd atom), fcc Pt and α-rhombohedral B.", "The relaxed crystal is itself among the listed phases, one from Alexandria.", "No lower state came from starting with parallel spins."]}, "run_times": {"relaxation_and_ground_state": ["The learned potential PET-MAD, first guess at the structure, which DFT may not use (9 atoms): 17 s on 4 vCPUs (AMD EPYC).", "Our DFT code, r²SCAN single point, 5 runs (9 atoms): from 8 s (245 k-points, light settings) to 14 s (9×9×9 k-mesh) on 4 vCPUs (AMD EPYC), summing to 53 s.", "Our DFT code, r²SCAN relaxation (9 atoms, 7×7×7 k-mesh, 5 steps): 20 s on 4 vCPUs (AMD EPYC).", "Our DFT code, r²SCAN relaxation (9 atoms, 9×9×9 k-mesh, 4 steps): 12 s on 16 vCPUs (AMD EPYC).", "Our DFT code, r²SCAN single point with band energies (9 atoms, 7×7×7 k-mesh, bands at 153 k-points): 22 s on 4 vCPUs (AMD EPYC).", "Our DFT code, r²SCAN single point with density of states (9 atoms, 5×5×5 k-mesh, 10×10×10 k-mesh for the density of states): 14 s on 4 vCPUs (AMD EPYC).", "Our DFT code, r²SCAN+SOC single point with density of states (9 atoms, 5×5×5 k-mesh, 10×10×10 k-mesh for the density of states): 24 s on 16 vCPUs (AMD EPYC).", "Together these used 18 vCPU-minutes."]}}